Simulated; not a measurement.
{"formula": "Sr3Te4O11", "space_group": "P-1", "property": "orbital make-up of the electronic states", "method": {"name": "r²SCAN, with Löwdin's projections of the states", "program": "our DFT code", "known_error": "In our tests on 61 crystals, our DFT code and VASP agreed within 0.05 eV on a centre and 1 point on a share nine times in ten, but another choice of orbitals often changes a share by 10 to 60% of itself, and typically moves a centre by 0.1 eV, or by 0.3 for an early metal's d and 0.7 for a metal's p."}, "notes": ["Our DFT code projects the states on free atoms' orbitals, made orthogonal by Löwdin's method, and our own script averages over energy, so counts and shares are approximate.", "A shell's centre is the mean energy of the middle 80% of its filled states, over all its element's atoms, and its marks are the means around their 10% and 90% points. Its count includes its share of the bonds, so a formally empty shell has one too.", "What a shell has below the lowest energy that is counted, as in the 2s bands of N, O and F, is left out, so its count can be short.", "Energies are from the valence-band top, and states are counted down to −12 eV, or −17 for Te 5s. A shell may have gaps between its marks, so its centre is a mean and needn't be a level. Weight in a distant band can pull a mark far out, and the centre too.", "The shares of the highest filled and the lowest empty state are means over any states that are degenerate with them. Those within 0.3 eV can differ, since a flatter band nearby can outweigh that state.", "The rest of the states lies in shells that aren't named, such as most elements' outer s, or in no orbital, as between the atoms. Most metals' empty p shells aren't projected on, so their neighbours' counts and shares take in part of that weight.", "The empty d shell of Sr is projected on for the shares, and not for the counts.", "The d shell of Sr is wide enough to take in part of the neighbours' states, so its weight in the filled states can be too high.", "These states are calculated without spin–orbit coupling, which would split Te 5p.", "The remaining notes are on the crystal's structure and ground state.", "A measured crystal that otherwise matches it is reported with a distortion to a lower symmetry, which the calculated one lacks.", "The gap in r²SCAN is typically 20 to 30% too narrow, by our tests."], "values": {"filled_shells": {"Te 5s": {"electrons_per_atom": 1.3, "centre_eV": -8.05, "lower_mark_eV": -10.1, "upper_mark_eV": -1.0}, "Te 5p": {"electrons_per_atom": 2.0, "centre_eV": -3.95, "lower_mark_eV": -6.0, "upper_mark_eV": -1.1}, "O 2p": {"electrons_per_atom": 5.1, "centre_eV": -2.21, "lower_mark_eV": -5.1, "upper_mark_eV": -0.7}}, "shares_within_0.3_eV_of_the_valence_band_top_percent": {"O 2p": 67, "Te 5p": 16, "Te 5s": 12, "Sr 4d": 2, "the rest": 3}, "shares_within_0.3_eV_of_the_conduction_band_bottom_percent": {"Te 5p": 50, "O 2p": 25, "Sr 4d": 4, "Te 5s": 3, "the rest": 19}, "shares_of_the_highest_filled_state_percent": {"O 2p": 67, "Te 5p": 16, "Te 5s": 12, "Sr 4d": 2, "the rest": 3}, "shares_of_the_lowest_empty_state_percent": {"Te 5p": 49, "O 2p": 23, "Sr 4d": 6, "Te 5s": 3, "the rest": 20}}, "structure": {"cell": {"a": 7.538, "b": 9.309, "c": 9.587, "alpha": 97.95, "beta": 109.67, "gamma": 101.83}, "sites": [["Sr", "2i", 0.1367, 0.4201, 0.1778], ["Sr", "2i", 0.2956, 0.5413, 0.6155], ["Sr", "2i", 0.3093, 0.0316, 0.1189], ["Te", "2i", 0.0139, 0.7521, 0.2736], ["Te", "2i", 0.0769, 0.8592, 0.7005], ["Te", "2i", 0.4596, 0.196, 0.547], ["Te", "2i", 0.4966, 0.6899, 0.0393], ["O", "2i", 0.0084, 0.9363, 0.8595], ["O", "2i", 0.0261, 0.649, 0.0989], ["O", "2i", 0.0474, 0.605, 0.3857], ["O", "2i", 0.1679, 0.2853, 0.4055], ["O", "2i", 0.1989, 0.7254, 0.7984], ["O", "2i", 0.2976, 0.3592, 0.8088], ["O", "2i", 0.3085, 0.8617, 0.3331], ["O", "2i", 0.3968, 0.3185, 0.1101], ["O", "2i", 0.4296, 0.1014, 0.8945], ["O", "2i", 0.4396, 0.597, 0.3732], ["O", "2i", 0.4795, 0.8091, 0.6243]], "relaxed_in": "r²SCAN", "starting_structure": "a measured one from the Crystallography Open Database"}, "ground_state": {"method": "r²SCAN", "program": "our DFT code", "energy_above_hull_meV_per_atom": 0, "magnetic_order": "none"}, "notes_on_the_results": {"notes": ["The remaining notes are on the crystal's structure and ground state.", "The crystal's relaxation began in space group P1 with 36 atoms in the primitive cell, and ended within 0.03 Å of the higher symmetry of space group P-1."]}, "run_times": {"this_property": ["Our DFT code, r²SCAN single point with density of states, 2 runs (36 atoms, 36 k-points, 392-point k-mesh for the density of states): 6.8 to 7.0 min each on 16 vCPUs (AMD EPYC).", "Of these, the runs added for the analysis of the shells (methods run: r²SCAN) used 1.8 vCPU-hours.", "Of these, the runs added for the analysis of the band edges (methods run: r²SCAN) used 1.9 vCPU-hours.", "A calculation may also rest on runs that weren't added for it."]}}